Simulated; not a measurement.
{"material": "amorphous Ta₀.₇Dy₀.₃O₂.₂ on 4H-SiC", "family": "amorphous insulators on GaN and silicon carbide", "design": {"channel": "4H-SiC", "host": "Ta", "guest": "Dy", "share": 0.3, "nitrogen": 0}, "what": "one periodic stack of amorphous Ta₀.₇Dy₀.₃O₂.₂ and 4H-SiC(0001), with two interfaces", "formula": "Dy9Ta21C120H24O78Si120", "method": "Quenched from the melt with the learned potential PET-MAD, and partly relaxed in r²SCAN (our DFT code) with the channel's inner planes held. The barriers use this stack's line-up, HSE06 edges for the channel, and dielectric-dependent PBE0 edges for the vibrating glass. The channel is two mirrored halves, whose backs are capped with hydrogen and face each other across a gap.", "check_against_measurements": {"summary": "Barriers for holes were compared with 18 photoemission values from three groups, mostly of simple oxides on GaN. A change of insulator within one group's values was 0.63 eV off, against 1.03 eV for predicting no change, but among the metal oxides alone it was hardly better than predicting no change. Barriers for electrons failed the same check (1.6 eV off, no better than no change), and oxynitrides, the interface's own dipole and the other properties are unchecked.", "properties": {"barrier for holes": {"bar": "missed, with an error in a change of 0.63 eV, where 0.5 was allowed and predicting no change gives 1.03", "least_change_taken_as_resolved": "0.65 eV"}}, "failed": {"barrier for electrons": "an error in a change of 1.63 eV, against a bar of 0.50 and 1.60 for predicting no change"}}, "known_limit": "Against 12 measured cases on GaN and SiC, ten of this method's conduction edges were within about 0.8 eV, as often high as low. MgO's was about 3 eV too low, and that of an oxide of Al and Ti 1.5 eV too high. So a change in the barrier for electrons between insulators was no better than predicting none. Where our DFT code holds a lanthanide's 4f shell in the core, it uses pslibrary's PAW files with an added f projector. That projector was set by agreement with VASP, so a repeat in VASP isn't wholly independent.", "caveats": ["The learned potential treated Dy as Y. DFT has Dy with its 4f shell in the core, so the edges leave out any 4f levels.", "By our own rule, a cell is partly crystallised if its cations' strongest Bragg peak is over half a perfect crystal's. Glassy ones have 0.15 to 0.4 of it, and some lie between.", "The hybrid's gaps of these glasses can miss those of real films by about 2 eV either way. Silica's is 9.9 eV against a measured 8.9 (Afanas'ev and Stesmans, 2000), and MgO's barriers on GaN are 2.3 eV for holes and 0.1 for electrons, against a measured 1.2 and 2.8 (Supardan and colleagues, 2019)."], "quench_ps": 13.8, "partly_crystallised": false, "strongest_bragg_peak_of_the_cations": 0.339, "barriers_ev": {"electrons": -0.082, "holes": 2.781}, "r2scan_gap_at_one_k_point_ev": 1.927, "largest_force_left_ev_angstrom": 0.086, "structure_from_learned_potential": {"lattice_angstrom": [[9.228, 5.328, 0.0], [-9.228, 5.328, 0.0], [0.0, 0.0, 45.734]], "sites_fractional": [["Si", 0.002, 0.4992, 0.6007], ["Si", 0.1692, 0.8346, 0.5998], ["Si", 0.997, 0.9932, 0.6018], ["Si", 0.1691, 0.3344, 0.5987], ["Si", 0.3341, 0.6681, 0.5988], ["Si", 0.3322, 0.1642, 0.5993], ["Si", 0.4985, 0.5, 0.5979], ["Si", 0.6633, 0.8362, 0.5999], ["Si", 0.5011, 0.0022, 0.5977], ["Si", 0.6682, 0.3362, 0.6001], ["Si", 0.8315, 0.6693, 0.5981], ["Si", 0.8377, 0.1683, 0.5985], ["C", 0.1668, 0.6666, 0.5861], ["C", 0.3341, 0.0007, 0.5849], ["C", 0.1639, 0.164, 0.5869], ["C", 0.3325, 0.5007, 0.5848], ["C", 0.4987, 0.8341, 0.5848], ["C", 0.4989, 0.3326, 0.5857], ["C", 0.6637, 0.6686, 0.5853], ["C", 0.8337, 0.9986, 0.5863], ["C", 0.6698, 0.1689, 0.5857], ["C", 0.8359, 0.5021, 0.5861], ["C", 0.0018, 0.8337, 0.5854], ["C", 0.0028, 0.3348, 0.5851], ["Si", 0.1663, 0.6665, 0.5446], ["Si", 0.3332, 1.0, 0.544], ["Si", 0.1655, 0.1656, 0.5448], ["Si", 0.3328, 0.5001, 0.5439], ["Si", 0.4997, 0.8332, 0.5439], ["Si", 0.4997, 0.3329, 0.5444], ["Si", 0.666, 0.6673, 0.5441], ["Si", 0.8336, 0.9994, 0.5447], ["Si", 0.6674, 0.1673, 0.5443], ["Si", 0.8342, 0.5004, 0.5447], ["Si", 0.0006, 0.8337, 0.5444], ["Si", 0.0006, 0.3339, 0.5441], ["C", 0.1667, 0.5, 0.5305], ["C", 0.3333, 0.8333, 0.5305], ["C", 0.1667, 1.0, 0.5305], ["C", 0.3333, 0.3333, 0.5305], ["C", 0.5, 0.6667, 0.5305], ["C", 0.5, 0.1667, 0.5305], ["C", 0.6667, 0.5, 0.5305], ["C", 0.8333, 0.8333, 0.5305], ["C", 0.6667, 1.0, 0.5305], ["C", 0.8333, 0.3333, 0.5305], ["C", 0.0, 0.6667, 0.5305], ["C", 0.0, 0.1667, 0.5305], ["Si", 0.1667, 0.5, 0.4891], ["Si", 0.3333, 0.8333, 0.4891], ["Si", 0.1667, 1.0, 0.4891], ["Si", 0.3333, 0.3333, 0.4891], ["Si", 0.5, 0.6667, 0.4891], ["Si", 0.5, 0.1667, 0.4891], ["Si", 0.6667, 0.5, 0.4891], ["Si", 0.8333, 0.8333, 0.4891], ["Si", 0.6667, 1.0, 0.4891], ["Si", 0.8333, 0.3333, 0.4891], ["Si", 0.0, 0.6667, 0.4891], ["Si", 0.0, 0.1667, 0.4891], ["C", 0.1667, 0.6667, 0.4753], ["C", 0.3333, 0.0, 0.4753], ["C", 0.1667, 0.1667, 0.4753], ["C", 0.3333, 0.5, 0.4753], ["C", 0.5, 0.8333, 0.4753], ["C", 0.5, 0.3333, 0.4753], ["C", 0.6667, 0.6667, 0.4753], ["C", 0.8333, 0.0, 0.4753], ["C", 0.6667, 0.1667, 0.4753], ["C", 0.8333, 0.5, 0.4753], ["C", 0.0, 0.8333, 0.4753], ["C", 0.0, 0.3333, 0.4753], ["Si", 0.1667, 0.6667, 0.434], ["Si", 0.3333, 0.0, 0.434], ["Si", 0.1667, 0.1667, 0.434], ["Si", 0.3333, 0.5, 0.434], ["Si", 0.5, 0.8333, 0.434], ["Si", 0.5, 0.3333, 0.434], ["Si", 0.6667, 0.6667, 0.434], ["Si", 0.8333, 0.0, 0.434], ["Si", 0.6667, 0.1667, 0.434], ["Si", 0.8333, 0.5, 0.434], ["Si", 0.0, 0.8333, 0.434], ["Si", 0.0, 0.3333, 0.434], ["C", 1.0, 0.5, 0.4204], ["C", 0.1667, 0.8333, 0.4204], ["C", 0.0, 0.0, 0.4204], ["C", 0.1667, 0.3333, 0.4204], ["C", 0.3333, 0.6667, 0.4204], ["C", 0.3333, 0.1667, 0.4204], ["C", 0.5, 0.5, 0.4204], ["C", 0.6667, 0.8333, 0.4204], ["C", 0.5, 1.0, 0.4204], ["C", 0.6667, 0.3333, 0.4204], ["C", 0.8333, 0.6667, 0.4204], ["C", 0.8333, 0.1667, 0.4204], ["Si", 1.0, 0.5, 0.379], ["Si", 0.1667, 0.8333, 0.379], ["Si", 0.0, 0.0, 0.379], ["Si", 0.1667, 0.3333, 0.379], ["Si", 0.3333, 0.6667, 0.379], ["Si", 0.3333, 0.1667, 0.379], ["Si", 0.5, 0.5, 0.379], ["Si", 0.6667, 0.8333, 0.379], ["Si", 0.5, 1.0, 0.379], ["Si", 0.6667, 0.3333, 0.379], ["Si", 0.8333, 0.6667, 0.379], ["Si", 0.8333, 0.1667, 0.379], ["C", 0.1667, 0.6667, 0.3652], ["C", 0.3333, 0.0, 0.3652], ["C", 0.1667, 0.1667, 0.3652], ["C", 0.3333, 0.5, 0.3652], ["C", 0.5, 0.8333, 0.3652], ["C", 0.5, 0.3333, 0.3652], ["C", 0.6667, 0.6667, 0.3652], ["C", 0.8333, 0.0, 0.3652], ["C", 0.6667, 0.1667, 0.3652], ["C", 0.8333, 0.5, 0.3652], ["C", 0.0, 0.8333, 0.3652], ["C", 0.0, 0.3333, 0.3652], ["H", 0.1667, 0.6667, 0.3418], ["H", 0.3333, 0.0, 0.3418], ["H", 0.1667, 0.1667, 0.3418], ["H", 0.3333, 0.5, 0.3418], ["H", 0.5, 0.8333, 0.3418], ["H", 0.5, 0.3333, 0.3418], ["H", 0.6667, 0.6667, 0.3418], ["H", 0.8333, 0.0, 0.3418], ["H", 0.6667, 0.1667, 0.3418], ["H", 0.8333, 0.5, 0.3418], ["H", 0.0, 0.8333, 0.3418], ["H", 0.0, 0.3333, 0.3418], ["Si", 0.0013, 0.5036, 0.0006], ["Si", 0.1708, 0.8371, 0.0011], ["Si", 0.0033, 0.0023, 0.9996], ["Si", 0.1672, 0.3396, 0.9982], ["Si", 0.3351, 0.6698, 0.0012], ["Si", 0.3342, 0.1691, 0.0002], ["Si", 0.4991, 0.5028, 0.9992], ["Si", 0.6687, 0.8377, 0.0007], ["Si", 0.4982, 0.0038, 0.0008], ["Si", 0.6643, 0.3351, 0.9975], ["Si", 0.8342, 0.6689, 0.9979], ["Si", 0.8309, 0.1654, 0.0002], ["C", 0.1679, 0.6684, 0.0146], ["C", 0.3347, 0.0041, 0.0148], ["C", 0.1679, 0.1721, 0.0127], ["C", 0.3328, 0.5017, 0.0136], ["C", 0.5007, 0.837, 0.0139], ["C", 0.5004, 0.3362, 0.0134], ["C", 0.6682, 0.6694, 0.0129], ["C", 0.8363, 0.0023, 0.0141], ["C", 0.6665, 0.1697, 0.0132], ["C", 0.8326, 0.5017, 0.0123], ["C", 0.0001, 0.8341, 0.0133], ["C", 0.9989, 0.3342, 0.013], ["Si", 0.1667, 0.6668, 0.0554], ["Si", 0.3338, 0.001, 0.0555], ["Si", 0.167, 0.1681, 0.0545], ["Si", 0.333, 0.4996, 0.0549], ["Si", 0.5, 0.834, 0.0552], ["Si", 0.5003, 0.3338, 0.0546], ["Si", 0.6673, 0.667, 0.0545], ["Si", 0.8341, 0.0003, 0.0551], ["Si", 0.6666, 0.1677, 0.0547], ["Si", 0.8328, 0.5002, 0.0543], ["Si", 0.9994, 0.8331, 0.0547], ["Si", 0.9999, 0.3333, 0.0547], ["C", 0.1667, 0.5, 0.0687], ["C", 0.3333, 0.8333, 0.0687], ["C", 0.1667, 1.0, 0.0687], ["C", 0.3333, 0.3333, 0.0687], ["C", 0.5, 0.6667, 0.0687], ["C", 0.5, 0.1667, 0.0687], ["C", 0.6667, 0.5, 0.0687], ["C", 0.8333, 0.8333, 0.0687], ["C", 0.6667, 1.0, 0.0687], ["C", 0.8333, 0.3333, 0.0687], ["C", 0.0, 0.6667, 0.0687], ["C", 0.0, 0.1667, 0.0687], ["Si", 0.1667, 0.5, 0.1101], ["Si", 0.3333, 0.8333, 0.1101], ["Si", 0.1667, 1.0, 0.1101], ["Si", 0.3333, 0.3333, 0.1101], ["Si", 0.5, 0.6667, 0.1101], ["Si", 0.5, 0.1667, 0.1101], ["Si", 0.6667, 0.5, 0.1101], ["Si", 0.8333, 0.8333, 0.1101], ["Si", 0.6667, 1.0, 0.1101], ["Si", 0.8333, 0.3333, 0.1101], ["Si", 0.0, 0.6667, 0.1101], ["Si", 0.0, 0.1667, 0.1101], ["C", 0.1667, 0.6667, 0.1239], ["C", 0.3333, 0.0, 0.1239], ["C", 0.1667, 0.1667, 0.1239], ["C", 0.3333, 0.5, 0.1239], ["C", 0.5, 0.8333, 0.1239], ["C", 0.5, 0.3333, 0.1239], ["C", 0.6667, 0.6667, 0.1239], ["C", 0.8333, 0.0, 0.1239], ["C", 0.6667, 0.1667, 0.1239], ["C", 0.8333, 0.5, 0.1239], ["C", 0.0, 0.8333, 0.1239], ["C", 0.0, 0.3333, 0.1239], ["Si", 0.1667, 0.6667, 0.1652], ["Si", 0.3333, 0.0, 0.1652], ["Si", 0.1667, 0.1667, 0.1652], ["Si", 0.3333, 0.5, 0.1652], ["Si", 0.5, 0.8333, 0.1652], ["Si", 0.5, 0.3333, 0.1652], ["Si", 0.6667, 0.6667, 0.1652], ["Si", 0.8333, 0.0, 0.1652], ["Si", 0.6667, 0.1667, 0.1652], ["Si", 0.8333, 0.5, 0.1652], ["Si", 0.0, 0.8333, 0.1652], ["Si", 0.0, 0.3333, 0.1652], ["C", 1.0, 0.5, 0.1788], ["C", 0.1667, 0.8333, 0.1788], ["C", 0.0, 0.0, 0.1788], ["C", 0.1667, 0.3333, 0.1788], ["C", 0.3333, 0.6667, 0.1788], ["C", 0.3333, 0.1667, 0.1788], ["C", 0.5, 0.5, 0.1788], ["C", 0.6667, 0.8333, 0.1788], ["C", 0.5, 1.0, 0.1788], ["C", 0.6667, 0.3333, 0.1788], ["C", 0.8333, 0.6667, 0.1788], ["C", 0.8333, 0.1667, 0.1788], ["Si", 1.0, 0.5, 0.2202], ["Si", 0.1667, 0.8333, 0.2202], ["Si", 0.0, 0.0, 0.2202], ["Si", 0.1667, 0.3333, 0.2202], ["Si", 0.3333, 0.6667, 0.2202], ["Si", 0.3333, 0.1667, 0.2202], ["Si", 0.5, 0.5, 0.2202], ["Si", 0.6667, 0.8333, 0.2202], ["Si", 0.5, 1.0, 0.2202], ["Si", 0.6667, 0.3333, 0.2202], ["Si", 0.8333, 0.6667, 0.2202], ["Si", 0.8333, 0.1667, 0.2202], ["C", 0.1667, 0.6667, 0.234], ["C", 0.3333, 0.0, 0.234], ["C", 0.1667, 0.1667, 0.234], ["C", 0.3333, 0.5, 0.234], ["C", 0.5, 0.8333, 0.234], ["C", 0.5, 0.3333, 0.234], ["C", 0.6667, 0.6667, 0.234], ["C", 0.8333, 0.0, 0.234], ["C", 0.6667, 0.1667, 0.234], ["C", 0.8333, 0.5, 0.234], ["C", 0.0, 0.8333, 0.234], ["C", 0.0, 0.3333, 0.234], ["H", 0.1667, 0.6667, 0.2574], ["H", 0.3333, 0.0, 0.2574], ["H", 0.1667, 0.1667, 0.2574], ["H", 0.3333, 0.5, 0.2574], ["H", 0.5, 0.8333, 0.2574], ["H", 0.5, 0.3333, 0.2574], ["H", 0.6667, 0.6667, 0.2574], ["H", 0.8333, 0.0, 0.2574], ["H", 0.6667, 0.1667, 0.2574], ["H", 0.8333, 0.5, 0.2574], ["H", 0.0, 0.8333, 0.2574], ["H", 0.0, 0.3333, 0.2574], ["Ta", 0.0875, 0.2932, 0.778], ["O", 0.9861, 0.9689, 0.6375], ["O", 0.369, 0.1955, 0.8478], ["O", 0.3212, 0.1452, 0.6349], ["O", 0.5445, 0.8199, 0.9147], ["Ta", 0.9996, 0.3069, 0.6628], ["O", 0.1074, 0.1575, 0.7533], ["O", 0.8357, 0.668, 0.9614], ["O", 0.6922, 0.8065, 0.7972], ["Ta", 0.5964, 0.6356, 0.7103], ["O", 0.4983, 0.5081, 0.964], ["O", 0.5501, 0.4328, 0.8037], ["O", 0.4375, 0.4619, 0.6913], ["O", 0.2321, 0.9004, 0.8271], ["Ta", 0.3551, 0.5184, 0.6611], ["O", 0.9201, 0.9385, 0.9111], ["O", 0.7737, 0.7925, 0.6927], ["O", 0.0313, 0.3848, 0.9128], ["O", 0.2519, 0.131, 0.6983], ["O", 0.4353, 0.5875, 0.8433], ["O", 0.6777, 0.2681, 0.8503], ["O", 0.4854, 0.7077, 0.6828], ["O", 0.6705, 0.3443, 0.6347], ["Ta", 0.9178, 0.8011, 0.6666], ["O", 0.8881, 0.1443, 0.7955], ["O", 0.8196, 0.1469, 0.9641], ["O", 0.9552, 0.7334, 0.8854], ["O", 0.0156, 0.4885, 0.6363], ["Ta", 0.0551, 0.5516, 0.7578], ["Dy", 0.6424, 0.0433, 0.8718], ["Ta", 0.5407, 0.2726, 0.8234], ["Ta", 0.1765, 0.5577, 0.9388], ["O", 0.4995, 0.0109, 0.9642], ["Ta", 0.171, 0.1448, 0.8475], ["O", 0.7019, 0.2631, 0.7287], ["Ta", 0.8373, 0.2701, 0.8199], ["O", 0.9848, 0.3307, 0.7455], ["O", 0.1807, 0.348, 0.6355], ["Dy", 0.1983, 0.7991, 0.8721], ["O", 0.7846, 0.0838, 0.9103], ["Dy", 0.1255, 0.6677, 0.6747], ["O", 0.502, 0.0005, 0.6336], ["Dy", 0.6901, 0.3797, 0.6798], ["O", 0.4544, 0.1204, 0.7979], ["O", 0.1793, 0.8397, 0.6352], ["Dy", 0.635, 0.4966, 0.934], ["O", 0.1589, 0.6921, 0.9169], ["Dy", 0.9912, 0.1607, 0.9345], ["O", 0.4919, 0.1607, 0.6817], ["Ta", 0.8124, 0.1792, 0.7183], ["Ta", 0.842, 0.8228, 0.8797], ["O", 0.4788, 0.8767, 0.7856], ["O", 0.2515, 0.9732, 0.7579], ["O", 0.1617, 0.2589, 0.8767], ["O", 0.4263, 0.8302, 0.8661], ["Dy", 0.6621, 0.4066, 0.7577], ["Ta", 0.5392, 0.8986, 0.6644], ["O", 0.8938, 0.5639, 0.76], ["Ta", 0.2585, 0.1342, 0.7383], ["O", 0.1575, 0.3527, 0.9618], ["O", 0.3284, 0.6651, 0.965], ["Dy", 0.035, 0.8297, 0.9354], ["Ta", 0.4086, 0.12, 0.9297], ["O", 0.2582, 0.4652, 0.7749], ["O", 0.1769, 0.4752, 0.6803], ["O", 0.9379, 0.2806, 0.8554], ["O", 0.0031, 0.9652, 0.8518], ["O", 0.3345, 0.159, 0.9646], ["O", 0.3045, 0.5504, 0.8988], ["O", 0.8993, 0.6208, 0.6771], ["O", 0.9683, 0.1754, 0.6928], ["O", 0.1576, 0.2286, 0.8137], ["O", 0.6536, 0.336, 0.962], ["O", 0.3552, 0.8718, 0.6793], ["O", 0.1266, 0.6263, 0.7224], ["O", 0.0111, 0.005, 0.9638], ["O", 0.0102, 0.4124, 0.7992], ["O", 0.7248, 0.3273, 0.7972], ["O", 0.5535, 0.653, 0.7477], ["O", 0.4806, 0.5008, 0.6335], ["O", 0.6571, 0.6517, 0.8931], ["Ta", 0.6871, 0.9661, 0.7872], ["O", 0.6924, 0.862, 0.8624], ["O", 0.8168, 0.687, 0.6327], ["Ta", 0.3118, 0.0334, 0.6683], ["O", 0.6746, 0.0637, 0.8225], ["O", 0.6742, 0.0323, 0.6898], ["O", 0.2423, 0.993, 0.9075], ["O", 0.5374, 0.065, 0.9118], ["Dy", 0.4774, 0.5947, 0.7957], ["Ta", 0.636, 0.9804, 0.9388], ["O", 0.6483, 0.8546, 0.6354], ["O", 0.3437, 0.6683, 0.6353], ["O", 0.0226, 0.5163, 0.9645], ["Ta", 0.4923, 0.6978, 0.8775], ["O", 0.4244, 0.2922, 0.7484], ["O", 0.1239, 0.5758, 0.8574], ["O", 0.8732, 0.3431, 0.6858], ["O", 0.6773, 0.5189, 0.7161], ["O", 0.745, 0.0277, 0.7474], ["O", 0.4769, 0.292, 0.9114], ["Ta", 0.1164, 0.4228, 0.8762], ["O", 0.6662, 0.8571, 0.9653], ["Ta", 0.3125, 0.905, 0.7913], ["O", 0.8653, 0.1822, 0.6341], ["O", 0.1055, 0.8803, 0.6837], ["O", 0.1846, 0.8447, 0.9663], ["O", 0.189, 0.7083, 0.7817]]}, "structure_after_r2scan": {"lattice_angstrom": [[9.228, 5.328, 0.0], [-9.228, 5.328, 0.0], [0.0, 0.0, 45.734]], "sites_fractional": [["Si", 0.0015, 0.4976, 0.6006], ["Si", 0.1685, 0.8326, 0.5997], ["Si", 0.997, 0.9919, 0.6016], ["Si", 0.1689, 0.3325, 0.5983], ["Si", 0.3344, 0.6669, 0.5989], ["Si", 0.3325, 0.1629, 0.5989], ["Si", 0.4985, 0.4981, 0.5979], ["Si", 0.6637, 0.8354, 0.5996], ["Si", 0.4997, 0.0004, 0.5977], ["Si", 0.6678, 0.3347, 0.5999], ["Si", 0.8314, 0.6675, 0.5983], ["Si", 0.8368, 0.1666, 0.5983], ["C", 0.1668, 0.6651, 0.5863], ["C", 0.3333, 0.9989, 0.5848], ["C", 0.1641, 0.1628, 0.5868], ["C", 0.3327, 0.4997, 0.5849], ["C", 0.4985, 0.8331, 0.5849], ["C", 0.4989, 0.3314, 0.5856], ["C", 0.6639, 0.6673, 0.5856], ["C", 0.8339, 0.9978, 0.5863], ["C", 0.6688, 0.167, 0.5859], ["C", 0.8357, 0.5009, 0.5862], ["C", 0.0014, 0.8319, 0.5856], ["C", 0.0024, 0.3334, 0.5852], ["Si", 0.1663, 0.6662, 0.5446], ["Si", 0.3331, 0.9996, 0.544], ["Si", 0.1655, 0.1653, 0.5447], ["Si", 0.3329, 0.5, 0.5438], ["Si", 0.4996, 0.833, 0.5439], ["Si", 0.4997, 0.3328, 0.5443], ["Si", 0.6659, 0.667, 0.5442], ["Si", 0.8336, 0.9992, 0.5446], ["Si", 0.6671, 0.1668, 0.5443], ["Si", 0.8343, 0.5003, 0.5447], ["Si", 0.0005, 0.8333, 0.5444], ["Si", 0.0005, 0.3337, 0.5441], ["C", 0.1667, 0.5, 0.5305], ["C", 0.3333, 0.8333, 0.5305], ["C", 0.1667, 1.0, 0.5305], ["C", 0.3333, 0.3333, 0.5305], ["C", 0.5, 0.6667, 0.5305], ["C", 0.5, 0.1667, 0.5305], ["C", 0.6667, 0.5, 0.5305], ["C", 0.8333, 0.8333, 0.5305], ["C", 0.6667, 1.0, 0.5305], ["C", 0.8333, 0.3333, 0.5305], ["C", 0.0, 0.6667, 0.5305], ["C", 0.0, 0.1667, 0.5305], ["Si", 0.1667, 0.5, 0.4891], ["Si", 0.3333, 0.8333, 0.4891], ["Si", 0.1667, 1.0, 0.4891], ["Si", 0.3333, 0.3333, 0.4891], ["Si", 0.5, 0.6667, 0.4891], ["Si", 0.5, 0.1667, 0.4891], ["Si", 0.6667, 0.5, 0.4891], ["Si", 0.8333, 0.8333, 0.4891], ["Si", 0.6667, 1.0, 0.4891], ["Si", 0.8333, 0.3333, 0.4891], ["Si", 0.0, 0.6667, 0.4891], ["Si", 0.0, 0.1667, 0.4891], ["C", 0.1667, 0.6667, 0.4753], ["C", 0.3333, 0.0, 0.4753], ["C", 0.1667, 0.1667, 0.4753], ["C", 0.3333, 0.5, 0.4753], ["C", 0.5, 0.8333, 0.4753], ["C", 0.5, 0.3333, 0.4753], ["C", 0.6667, 0.6667, 0.4753], ["C", 0.8333, 0.0, 0.4753], ["C", 0.6667, 0.1667, 0.4753], ["C", 0.8333, 0.5, 0.4753], ["C", 0.0, 0.8333, 0.4753], ["C", 0.0, 0.3333, 0.4753], ["Si", 0.1667, 0.6667, 0.434], ["Si", 0.3333, 0.0, 0.434], ["Si", 0.1667, 0.1667, 0.434], ["Si", 0.3333, 0.5, 0.434], ["Si", 0.5, 0.8333, 0.434], ["Si", 0.5, 0.3333, 0.434], ["Si", 0.6667, 0.6667, 0.434], ["Si", 0.8333, 0.0, 0.434], ["Si", 0.6667, 0.1667, 0.434], ["Si", 0.8333, 0.5, 0.434], ["Si", 0.0, 0.8333, 0.434], ["Si", 0.0, 0.3333, 0.434], ["C", 1.0, 0.5, 0.4204], ["C", 0.1667, 0.8333, 0.4204], ["C", 0.0, 0.0, 0.4204], ["C", 0.1667, 0.3333, 0.4204], ["C", 0.3333, 0.6667, 0.4204], ["C", 0.3333, 0.1667, 0.4204], ["C", 0.5, 0.5, 0.4204], ["C", 0.6667, 0.8333, 0.4204], ["C", 0.5, 1.0, 0.4204], ["C", 0.6667, 0.3333, 0.4204], ["C", 0.8333, 0.6667, 0.4204], ["C", 0.8333, 0.1667, 0.4204], ["Si", 1.0, 0.5, 0.379], ["Si", 0.1667, 0.8333, 0.379], ["Si", 0.0, 0.0, 0.379], ["Si", 0.1667, 0.3333, 0.379], ["Si", 0.3333, 0.6667, 0.379], ["Si", 0.3333, 0.1667, 0.379], ["Si", 0.5, 0.5, 0.379], ["Si", 0.6667, 0.8333, 0.379], ["Si", 0.5, 1.0, 0.379], ["Si", 0.6667, 0.3333, 0.379], ["Si", 0.8333, 0.6667, 0.379], ["Si", 0.8333, 0.1667, 0.379], ["C", 0.1667, 0.6667, 0.3652], ["C", 0.3333, 0.0, 0.3652], ["C", 0.1667, 0.1667, 0.3652], ["C", 0.3333, 0.5, 0.3652], ["C", 0.5, 0.8333, 0.3652], ["C", 0.5, 0.3333, 0.3652], ["C", 0.6667, 0.6667, 0.3652], ["C", 0.8333, 0.0, 0.3652], ["C", 0.6667, 0.1667, 0.3652], ["C", 0.8333, 0.5, 0.3652], ["C", 0.0, 0.8333, 0.3652], ["C", 0.0, 0.3333, 0.3652], ["H", 0.1667, 0.6667, 0.3418], ["H", 0.3333, 0.0, 0.3418], ["H", 0.1667, 0.1667, 0.3418], ["H", 0.3333, 0.5, 0.3418], ["H", 0.5, 0.8333, 0.3418], ["H", 0.5, 0.3333, 0.3418], ["H", 0.6667, 0.6667, 0.3418], ["H", 0.8333, 0.0, 0.3418], ["H", 0.6667, 0.1667, 0.3418], ["H", 0.8333, 0.5, 0.3418], ["H", 0.0, 0.8333, 0.3418], ["H", 0.0, 0.3333, 0.3418], ["Si", 0.0005, 0.501, 0.0005], ["Si", 0.17, 0.8348, 0.0011], ["Si", 0.0021, 0.9991, 0.0], ["Si", 0.1665, 0.3369, 0.999], ["Si", 0.3333, 0.6666, 0.0011], ["Si", 0.3331, 0.1668, 0.0006], ["Si", 0.4984, 0.5007, 0.9995], ["Si", 0.6674, 0.8357, 0.0008], ["Si", 0.4973, 0.0019, 0.0012], ["Si", 0.6633, 0.3333, 0.9978], ["Si", 0.8335, 0.6669, 0.9982], ["Si", 0.8301, 0.1637, 0.0006], ["C", 0.1669, 0.6662, 0.0144], ["C", 0.3337, 0.0019, 0.0149], ["C", 0.1669, 0.1695, 0.0129], ["C", 0.3326, 0.5001, 0.0137], ["C", 0.4991, 0.8345, 0.0137], ["C", 0.4994, 0.3343, 0.0135], ["C", 0.6675, 0.6679, 0.0128], ["C", 0.8353, 0.0003, 0.0141], ["C", 0.6658, 0.1681, 0.0133], ["C", 0.8323, 0.4997, 0.0122], ["C", 0.9997, 0.8319, 0.0134], ["C", 0.998, 0.3325, 0.0132], ["Si", 0.1665, 0.6664, 0.0553], ["Si", 0.3336, 0.0005, 0.0555], ["Si", 0.1668, 0.1676, 0.0547], ["Si", 0.333, 0.4994, 0.055], ["Si", 0.4995, 0.8334, 0.0552], ["Si", 0.5, 0.3334, 0.0547], ["Si", 0.6673, 0.6669, 0.0545], ["Si", 0.8339, 0.9999, 0.0551], ["Si", 0.6664, 0.1674, 0.0548], ["Si", 0.8328, 0.4999, 0.0543], ["Si", 0.9992, 0.8326, 0.0548], ["Si", 0.9996, 0.333, 0.0548], ["C", 0.1667, 0.5, 0.0687], ["C", 0.3333, 0.8333, 0.0687], ["C", 0.1667, 1.0, 0.0687], ["C", 0.3333, 0.3333, 0.0687], ["C", 0.5, 0.6667, 0.0687], ["C", 0.5, 0.1667, 0.0687], ["C", 0.6667, 0.5, 0.0687], ["C", 0.8333, 0.8333, 0.0687], ["C", 0.6667, 1.0, 0.0687], ["C", 0.8333, 0.3333, 0.0687], ["C", 0.0, 0.6667, 0.0687], ["C", 0.0, 0.1667, 0.0687], ["Si", 0.1667, 0.5, 0.1101], ["Si", 0.3333, 0.8333, 0.1101], ["Si", 0.1667, 1.0, 0.1101], ["Si", 0.3333, 0.3333, 0.1101], ["Si", 0.5, 0.6667, 0.1101], ["Si", 0.5, 0.1667, 0.1101], ["Si", 0.6667, 0.5, 0.1101], ["Si", 0.8333, 0.8333, 0.1101], ["Si", 0.6667, 1.0, 0.1101], ["Si", 0.8333, 0.3333, 0.1101], ["Si", 0.0, 0.6667, 0.1101], ["Si", 0.0, 0.1667, 0.1101], ["C", 0.1667, 0.6667, 0.1239], ["C", 0.3333, 0.0, 0.1239], ["C", 0.1667, 0.1667, 0.1239], ["C", 0.3333, 0.5, 0.1239], ["C", 0.5, 0.8333, 0.1239], ["C", 0.5, 0.3333, 0.1239], ["C", 0.6667, 0.6667, 0.1239], ["C", 0.8333, 0.0, 0.1239], ["C", 0.6667, 0.1667, 0.1239], ["C", 0.8333, 0.5, 0.1239], ["C", 0.0, 0.8333, 0.1239], ["C", 0.0, 0.3333, 0.1239], ["Si", 0.1667, 0.6667, 0.1652], ["Si", 0.3333, 0.0, 0.1652], ["Si", 0.1667, 0.1667, 0.1652], ["Si", 0.3333, 0.5, 0.1652], ["Si", 0.5, 0.8333, 0.1652], ["Si", 0.5, 0.3333, 0.1652], ["Si", 0.6667, 0.6667, 0.1652], ["Si", 0.8333, 0.0, 0.1652], ["Si", 0.6667, 0.1667, 0.1652], ["Si", 0.8333, 0.5, 0.1652], ["Si", 0.0, 0.8333, 0.1652], ["Si", 0.0, 0.3333, 0.1652], ["C", 1.0, 0.5, 0.1788], ["C", 0.1667, 0.8333, 0.1788], ["C", 0.0, 0.0, 0.1788], ["C", 0.1667, 0.3333, 0.1788], ["C", 0.3333, 0.6667, 0.1788], ["C", 0.3333, 0.1667, 0.1788], ["C", 0.5, 0.5, 0.1788], ["C", 0.6667, 0.8333, 0.1788], ["C", 0.5, 1.0, 0.1788], ["C", 0.6667, 0.3333, 0.1788], ["C", 0.8333, 0.6667, 0.1788], ["C", 0.8333, 0.1667, 0.1788], ["Si", 1.0, 0.5, 0.2202], ["Si", 0.1667, 0.8333, 0.2202], ["Si", 0.0, 0.0, 0.2202], ["Si", 0.1667, 0.3333, 0.2202], ["Si", 0.3333, 0.6667, 0.2202], ["Si", 0.3333, 0.1667, 0.2202], ["Si", 0.5, 0.5, 0.2202], ["Si", 0.6667, 0.8333, 0.2202], ["Si", 0.5, 1.0, 0.2202], ["Si", 0.6667, 0.3333, 0.2202], ["Si", 0.8333, 0.6667, 0.2202], ["Si", 0.8333, 0.1667, 0.2202], ["C", 0.1667, 0.6667, 0.234], ["C", 0.3333, 0.0, 0.234], ["C", 0.1667, 0.1667, 0.234], ["C", 0.3333, 0.5, 0.234], ["C", 0.5, 0.8333, 0.234], ["C", 0.5, 0.3333, 0.234], ["C", 0.6667, 0.6667, 0.234], ["C", 0.8333, 0.0, 0.234], ["C", 0.6667, 0.1667, 0.234], ["C", 0.8333, 0.5, 0.234], ["C", 0.0, 0.8333, 0.234], ["C", 0.0, 0.3333, 0.234], ["H", 0.1667, 0.6667, 0.2574], ["H", 0.3333, 0.0, 0.2574], ["H", 0.1667, 0.1667, 0.2574], ["H", 0.3333, 0.5, 0.2574], ["H", 0.5, 0.8333, 0.2574], ["H", 0.5, 0.3333, 0.2574], ["H", 0.6667, 0.6667, 0.2574], ["H", 0.8333, 0.0, 0.2574], ["H", 0.6667, 0.1667, 0.2574], ["H", 0.8333, 0.5, 0.2574], ["H", 0.0, 0.8333, 0.2574], ["H", 0.0, 0.3333, 0.2574], ["Ta", 0.0852, 0.2805, 0.7756], ["O", 0.9862, 0.9671, 0.6375], ["O", 0.3885, 0.2027, 0.8472], ["O", 0.3232, 0.1441, 0.6346], ["O", 0.5412, 0.8214, 0.9146], ["Ta", 0.9994, 0.3053, 0.6619], ["O", 0.1047, 0.1632, 0.7461], ["O", 0.835, 0.665, 0.9616], ["O", 0.6813, 0.8052, 0.7973], ["Ta", 0.5963, 0.632, 0.7101], ["O", 0.4978, 0.5045, 0.9642], ["O", 0.5641, 0.4394, 0.8027], ["O", 0.432, 0.4596, 0.692], ["O", 0.2226, 0.9347, 0.8262], ["Ta", 0.354, 0.5143, 0.6607], ["O", 0.9322, 0.9438, 0.9103], ["O", 0.7758, 0.7872, 0.693], ["O", 0.0589, 0.37, 0.9106], ["O", 0.2597, 0.1349, 0.6954], ["O", 0.4414, 0.5942, 0.8426], ["O", 0.6891, 0.2738, 0.8498], ["O", 0.4882, 0.7045, 0.6826], ["O", 0.6698, 0.3412, 0.6345], ["Ta", 0.9211, 0.8001, 0.6665], ["O", 0.8946, 0.1431, 0.7959], ["O", 0.8194, 0.1459, 0.9644], ["O", 0.9602, 0.7344, 0.8849], ["O", 0.015, 0.4865, 0.6365], ["Ta", 0.0578, 0.5508, 0.7592], ["Dy", 0.6482, 0.0491, 0.8724], ["Ta", 0.554, 0.2783, 0.8226], ["Ta", 0.1735, 0.5422, 0.9389], ["O", 0.4984, 0.0091, 0.9645], ["Ta", 0.183, 0.1166, 0.8386], ["O", 0.6988, 0.2582, 0.7277], ["Ta", 0.8475, 0.2717, 0.8204], ["O", 0.9822, 0.3293, 0.7452], ["O", 0.1798, 0.3448, 0.6354], ["Dy", 0.2017, 0.7894, 0.8736], ["O", 0.7863, 0.0791, 0.9108], ["Dy", 0.1263, 0.6639, 0.6752], ["O", 0.4936, 0.9952, 0.634], ["Dy", 0.6892, 0.3742, 0.6793], ["O", 0.4591, 0.125, 0.7968], ["O", 0.1779, 0.8361, 0.6355], ["Dy", 0.6345, 0.4943, 0.9344], ["O", 0.1538, 0.675, 0.9161], ["Dy", 0.9892, 0.1547, 0.9356], ["O", 0.4941, 0.1522, 0.6811], ["Ta", 0.8116, 0.1753, 0.7174], ["Ta", 0.852, 0.8291, 0.8789], ["O", 0.4742, 0.8885, 0.7848], ["O", 0.2481, 0.9749, 0.7568], ["O", 0.1859, 0.2695, 0.8607], ["O", 0.4321, 0.8371, 0.8658], ["Dy", 0.6617, 0.4002, 0.7567], ["Ta", 0.5376, 0.8931, 0.664], ["O", 0.8946, 0.5591, 0.7598], ["Ta", 0.2583, 0.1353, 0.7351], ["O", 0.1564, 0.3486, 0.9626], ["O", 0.3244, 0.6571, 0.9647], ["Dy", 0.0332, 0.8247, 0.9358], ["Ta", 0.4099, 0.1177, 0.9305], ["O", 0.2556, 0.4556, 0.7759], ["O", 0.1758, 0.4728, 0.68], ["O", 0.9442, 0.2866, 0.8561], ["O", 0.9995, 0.9657, 0.8504], ["O", 0.331, 0.1547, 0.9648], ["O", 0.3208, 0.55, 0.8979], ["O", 0.9034, 0.6206, 0.678], ["O", 0.9664, 0.1735, 0.6923], ["O", 0.1653, 0.1825, 0.803], ["O", 0.6516, 0.3341, 0.9622], ["O", 0.3542, 0.8639, 0.6798], ["O", 0.1332, 0.6261, 0.7241], ["O", 0.0088, 0.9979, 0.9642], ["O", 0.0176, 0.41, 0.7987], ["O", 0.7324, 0.3239, 0.7963], ["O", 0.5555, 0.6485, 0.7478], ["O", 0.481, 0.497, 0.6338], ["O", 0.6617, 0.6568, 0.8924], ["Ta", 0.6805, 0.9668, 0.7874], ["O", 0.6992, 0.8695, 0.8631], ["O", 0.8188, 0.6833, 0.6333], ["Ta", 0.3149, 0.0268, 0.6666], ["O", 0.681, 0.0652, 0.823], ["O", 0.6721, 0.026, 0.6901], ["O", 0.2474, 0.9827, 0.9083], ["O", 0.5483, 0.0758, 0.9125], ["Dy", 0.4782, 0.5868, 0.7953], ["Ta", 0.636, 0.9798, 0.9391], ["O", 0.6488, 0.854, 0.6353], ["O", 0.3459, 0.6683, 0.6357], ["O", 0.0206, 0.5084, 0.964], ["Ta", 0.5031, 0.7031, 0.8772], ["O", 0.4219, 0.2897, 0.7474], ["O", 0.1448, 0.5749, 0.8558], ["O", 0.8735, 0.3411, 0.6857], ["O", 0.6737, 0.5117, 0.7152], ["O", 0.747, 0.032, 0.7481], ["O", 0.4699, 0.289, 0.9125], ["Ta", 0.1447, 0.4206, 0.873], ["O", 0.6654, 0.8557, 0.9653], ["Ta", 0.3068, 0.9153, 0.7905], ["O", 0.8621, 0.1788, 0.6341], ["O", 0.1099, 0.8812, 0.6841], ["O", 0.183, 0.8398, 0.9663], ["O", 0.1826, 0.7144, 0.7844]]}, "definitions": "The barrier for holes is the channel's valence edge less the insulator's, and that for electrons is the insulator's conduction edge less the channel's. By our own rule, the glass's valence edge passes over one filled level for every 20 anions, which in oxides usually puts it 0.2 to 0.7 eV under the highest, and with nitrogen can put it further. Its conduction edge passes over up to as many empty levels that are spread over fewer than ten atoms.", "run_times": ["r²SCAN and HSE06 on the channel's crystal in our DFT code (8 atoms): 8 s on 16 vCPUs (Intel Xeon).", "melt, quench and vibrations of the glass with PET-MAD, 6 runs (96 atoms): 2,187 to 2,338 s each on 4 vCPUs (AMD EPYC).", "r²SCAN relaxation of the glass in our DFT code, 6 runs (96 atoms): 128 to 1,449 s each on 16 vCPUs (AMD EPYC, Intel Xeon).", "levels of the glass in our DFT code, once with HSE06 and twice with dielectric-dependent PBE0, 6 runs (96 atoms): 197 to 603 s each on 16 vCPUs (AMD EPYC, Intel Xeon).", "melt and quench of the insulator on the channel with PET-MAD, 10 runs (276 atoms): 785 to 4,200 s each on 16 vCPUs (AMD EPYC, Intel Xeon).", "r²SCAN relaxation of the stack in our DFT code, 10 runs (372 atoms): 225 to 740 s each on 16 vCPUs (Intel Xeon)."]}